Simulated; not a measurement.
{"material": "amorphous GeSiO₄ on GaN", "family": "amorphous insulators on GaN and silicon carbide", "design": {"channel": "GaN", "host": "Ge", "guest": "Si", "share": 0.5, "nitrogen": 0}, "what": "one periodic stack of amorphous GeSiO₄ and GaN(0001), with two interfaces", "formula": "Ga120Ge20H18N120O89Si20", "method": "Quenched from the melt with the learned potential PET-MAD, and partly relaxed in r²SCAN with the channel's inner planes held. The barriers use this stack's line-up, HSE06 edges for the channel, and dielectric-dependent PBE0 edges for the vibrating glass. The channel is two mirrored halves, whose backs are capped with hydrogen and face each other across a gap.", "check_against_measurements": {"summary": "Barriers for holes were compared with 18 photoemission values from three groups, mostly of simple oxides on GaN. A change of insulator within one group's values was 0.63 eV off, against 1.03 eV for predicting no change, but among the metal oxides alone it was hardly better than predicting no change. Barriers for electrons failed the same check (1.6 eV off, no better than no change), and oxynitrides, the interface's own dipole and the other properties are unchecked.", "properties": {"barrier for holes": {"bar": "missed, with an error in a change of 0.63 eV, where 0.5 was allowed and predicting no change gives 1.03", "least_change_taken_as_resolved": "0.65 eV"}}, "failed": {"barrier for electrons": "an error in a change of 1.63 eV, against a bar of 0.50 and 1.60 for predicting no change"}}, "known_limit": "Against 12 measured cases on GaN and SiC, ten of this method's conduction edges were within about 0.8 eV, as often high as low. MgO's was about 3 eV too low, and that of an oxide of Al and Ti 1.5 eV too high. So a change in the barrier for electrons between insulators was no better than predicting none.", "caveats": ["By our own rule, a cell is partly crystallised if its cations' strongest Bragg peak is over half a perfect crystal's. Glassy ones have 0.15 to 0.4 of it, and some lie between.", "The hybrid's gaps of these glasses can miss those of real films by about 2 eV either way. Silica's is 9.9 eV against a measured 8.9 (Afanas'ev and Stesmans, 2000), and MgO's barriers on GaN are 2.3 eV for holes and 0.1 for electrons, against a measured 1.2 and 2.8 (Supardan and colleagues, 2019)."], "against_photoemission": "This very pair wasn't compared. In the check's SiO₂ on GaN, the barrier for holes is within 0.1 eV of the median of 2 series of measurements (whose values span 1.2 eV). This design may miss by another amount.", "quench_ps": 13.8, "partly_crystallised": false, "strongest_bragg_peak_of_the_cations": 0.232, "barriers_ev": {"electrons": 3.613, "holes": 1.449}, "r2scan_gap_at_one_k_point_ev": 0.207, "largest_force_left_ev_angstrom": 0.061, "structure_from_learned_potential": {"lattice_angstrom": [[9.567, 5.524, 0.0], [-9.567, 5.524, 0.0], [0.0, 0.0, 48.258]], "sites_fractional": [["Ga", 0.9978, 0.4988, 0.5826], ["Ga", 0.1618, 0.83, 0.5829], ["Ga", 0.0011, 0.0007, 0.5817], ["Ga", 0.1657, 0.3347, 0.5808], ["Ga", 0.3319, 0.6671, 0.5817], ["Ga", 0.3298, 0.1655, 0.5802], ["Ga", 0.5027, 0.4987, 0.5804], ["Ga", 0.6686, 0.8339, 0.5827], ["Ga", 0.4971, 0.9933, 0.5803], ["Ga", 0.6627, 0.3261, 0.5795], ["Ga", 0.8339, 0.6675, 0.5802], ["Ga", 0.8324, 0.1658, 0.5819], ["N", 0.1639, 0.6653, 0.5684], ["N", 0.3319, 0.9988, 0.5692], ["N", 0.1671, 0.1677, 0.5672], ["N", 0.3368, 0.5013, 0.569], ["N", 0.5009, 0.8308, 0.5679], ["N", 0.4983, 0.3317, 0.5679], ["N", 0.6643, 0.6657, 0.5682], ["N", 0.8338, 0.0, 0.5687], ["N", 0.6632, 0.1612, 0.5675], ["N", 0.8284, 0.4954, 0.5685], ["N", 0.9998, 0.8339, 0.5679], ["N", 0.998, 0.3329, 0.5683], ["Ga", 0.1661, 0.6665, 0.5281], ["Ga", 0.3328, 0.9993, 0.5279], ["Ga", 0.1663, 0.1666, 0.5273], ["Ga", 0.3337, 0.5004, 0.5278], ["Ga", 0.5005, 0.8326, 0.5276], ["Ga", 0.4997, 0.3332, 0.527], ["Ga", 0.6664, 0.6671, 0.5276], ["Ga", 0.8335, 0.0, 0.5281], ["Ga", 0.6666, 0.1655, 0.5272], ["Ga", 0.8334, 0.4996, 0.5277], ["Ga", 0.0007, 0.8341, 0.5277], ["Ga", 0.9995, 0.3334, 0.5279], ["N", 0.0, 0.5, 0.5143], ["N", 0.1667, 0.8333, 0.5143], ["N", 0.0, 0.0, 0.5143], ["N", 0.1667, 0.3333, 0.5143], ["N", 0.3333, 0.6667, 0.5143], ["N", 0.3333, 0.1667, 0.5143], ["N", 0.5, 0.5, 0.5143], ["N", 0.6667, 0.8333, 0.5143], ["N", 0.5, 0.0, 0.5143], ["N", 0.6667, 0.3333, 0.5143], ["N", 0.8333, 0.6667, 0.5143], ["N", 0.8333, 0.1667, 0.5143], ["Ga", 0.0, 0.5, 0.4738], ["Ga", 0.1667, 0.8333, 0.4738], ["Ga", 0.0, 0.0, 0.4738], ["Ga", 0.1667, 0.3333, 0.4738], ["Ga", 0.3333, 0.6667, 0.4738], ["Ga", 0.3333, 0.1667, 0.4738], ["Ga", 0.5, 0.5, 0.4738], ["Ga", 0.6667, 0.8333, 0.4738], ["Ga", 0.5, 0.0, 0.4738], ["Ga", 0.6667, 0.3333, 0.4738], ["Ga", 0.8333, 0.6667, 0.4738], ["Ga", 0.8333, 0.1667, 0.4738], ["N", 0.1667, 0.6667, 0.4605], ["N", 0.3333, 1.0, 0.4605], ["N", 0.1667, 0.1667, 0.4605], ["N", 0.3333, 0.5, 0.4605], ["N", 0.5, 0.8333, 0.4605], ["N", 0.5, 0.3333, 0.4605], ["N", 0.6667, 0.6667, 0.4605], ["N", 0.8333, 1.0, 0.4605], ["N", 0.6667, 0.1667, 0.4605], ["N", 0.8333, 0.5, 0.4605], ["N", 0.0, 0.8333, 0.4605], ["N", 1.0, 0.3333, 0.4605], ["Ga", 0.1667, 0.6667, 0.42], ["Ga", 0.3333, 1.0, 0.42], ["Ga", 0.1667, 0.1667, 0.42], ["Ga", 0.3333, 0.5, 0.42], ["Ga", 0.5, 0.8333, 0.42], ["Ga", 0.5, 0.3333, 0.42], ["Ga", 0.6667, 0.6667, 0.42], ["Ga", 0.8333, 1.0, 0.42], ["Ga", 0.6667, 0.1667, 0.42], ["Ga", 0.8333, 0.5, 0.42], ["Ga", 0.0, 0.8333, 0.42], ["Ga", 1.0, 0.3333, 0.42], ["N", 0.0, 0.5, 0.4067], ["N", 0.1667, 0.8333, 0.4067], ["N", 0.0, 0.0, 0.4067], ["N", 0.1667, 0.3333, 0.4067], ["N", 0.3333, 0.6667, 0.4067], ["N", 0.3333, 0.1667, 0.4067], ["N", 0.5, 0.5, 0.4067], ["N", 0.6667, 0.8333, 0.4067], ["N", 0.5, 0.0, 0.4067], ["N", 0.6667, 0.3333, 0.4067], ["N", 0.8333, 0.6667, 0.4067], ["N", 0.8333, 0.1667, 0.4067], ["Ga", 0.0, 0.5, 0.3661], ["Ga", 0.1667, 0.8333, 0.3661], ["Ga", 0.0, 0.0, 0.3661], ["Ga", 0.1667, 0.3333, 0.3661], ["Ga", 0.3333, 0.6667, 0.3661], ["Ga", 0.3333, 0.1667, 0.3661], ["Ga", 0.5, 0.5, 0.3661], ["Ga", 0.6667, 0.8333, 0.3661], ["Ga", 0.5, 0.0, 0.3661], ["Ga", 0.6667, 0.3333, 0.3661], ["Ga", 0.8333, 0.6667, 0.3661], ["Ga", 0.8333, 0.1667, 0.3661], ["N", 0.1667, 0.6667, 0.3529], ["N", 0.3333, 1.0, 0.3529], ["N", 0.1667, 0.1667, 0.3529], ["N", 0.3333, 0.5, 0.3529], ["N", 0.5, 0.8333, 0.3529], ["N", 0.5, 0.3333, 0.3529], ["N", 0.6667, 0.6667, 0.3529], ["N", 0.8333, 1.0, 0.3529], ["N", 0.6667, 0.1667, 0.3529], ["N", 0.8333, 0.5, 0.3529], ["N", 0.0, 0.8333, 0.3529], ["N", 1.0, 0.3333, 0.3529], ["H", 0.3333, 1.0, 0.3317], ["H", 0.1667, 0.1667, 0.3317], ["H", 0.3333, 0.5, 0.3317], ["H", 0.5, 0.8333, 0.3317], ["H", 0.6667, 0.6667, 0.3317], ["H", 0.6667, 0.1667, 0.3317], ["H", 0.8333, 0.5, 0.3317], ["H", 0.0, 0.8333, 0.3317], ["H", 1.0, 0.3333, 0.3317], ["Ga", 0.0019, 0.5051, 0.0013], ["Ga", 0.1707, 0.8344, 0.0009], ["Ga", 0.0062, 0.0026, 0.0009], ["Ga", 0.1649, 0.3309, 0.0006], ["Ga", 0.3421, 0.6668, 0.9994], ["Ga", 0.3351, 0.168, 0.0002], ["Ga", 0.498, 0.4987, 0.9997], ["Ga", 0.6662, 0.8383, 0.9989], ["Ga", 0.5048, 0.0001, 0.9995], ["Ga", 0.667, 0.3386, 0.9994], ["Ga", 0.8371, 0.6693, 0.0024], ["Ga", 0.8364, 0.1714, 0.0063], ["N", 0.1756, 0.6677, 0.0132], ["N", 0.3389, 0.0017, 0.0124], ["N", 0.1688, 0.1671, 0.0139], ["N", 0.3322, 0.4963, 0.0132], ["N", 0.5036, 0.8349, 0.0139], ["N", 0.501, 0.3363, 0.0138], ["N", 0.6664, 0.6702, 0.0111], ["N", 0.8349, 0.002, 0.013], ["N", 0.6684, 0.1714, 0.0129], ["N", 0.8319, 0.5011, 0.0143], ["N", 0.0034, 0.8355, 0.0147], ["N", 0.0009, 0.3382, 0.0143], ["Ga", 0.1687, 0.6672, 0.0537], ["Ga", 0.3341, 0.0003, 0.0534], ["Ga", 0.1674, 0.1668, 0.054], ["Ga", 0.3332, 0.4997, 0.0537], ["Ga", 0.5002, 0.8333, 0.0539], ["Ga", 0.5, 0.3338, 0.0538], ["Ga", 0.6661, 0.6669, 0.0534], ["Ga", 0.8334, 0.9987, 0.0544], ["Ga", 0.6652, 0.1674, 0.0542], ["Ga", 0.8327, 0.4995, 0.0543], ["Ga", 0.001, 0.8338, 0.0545], ["Ga", 0.0016, 0.3354, 0.0549], ["N", 0.0, 0.5, 0.0671], ["N", 0.1667, 0.8333, 0.0671], ["N", 0.0, 0.0, 0.0671], ["N", 0.1667, 0.3333, 0.0671], ["N", 0.3333, 0.6667, 0.0671], ["N", 0.3333, 0.1667, 0.0671], ["N", 0.5, 0.5, 0.0671], ["N", 0.6667, 0.8333, 0.0671], ["N", 0.5, 0.0, 0.0671], ["N", 0.6667, 0.3333, 0.0671], ["N", 0.8333, 0.6667, 0.0671], ["N", 0.8333, 0.1667, 0.0671], ["Ga", 0.0, 0.5, 0.1076], ["Ga", 0.1667, 0.8333, 0.1076], ["Ga", 0.0, 0.0, 0.1076], ["Ga", 0.1667, 0.3333, 0.1076], ["Ga", 0.3333, 0.6667, 0.1076], ["Ga", 0.3333, 0.1667, 0.1076], ["Ga", 0.5, 0.5, 0.1076], ["Ga", 0.6667, 0.8333, 0.1076], ["Ga", 0.5, 0.0, 0.1076], ["Ga", 0.6667, 0.3333, 0.1076], ["Ga", 0.8333, 0.6667, 0.1076], ["Ga", 0.8333, 0.1667, 0.1076], ["N", 0.1667, 0.6667, 0.1209], ["N", 0.3333, 1.0, 0.1209], ["N", 0.1667, 0.1667, 0.1209], ["N", 0.3333, 0.5, 0.1209], ["N", 0.5, 0.8333, 0.1209], ["N", 0.5, 0.3333, 0.1209], ["N", 0.6667, 0.6667, 0.1209], ["N", 0.8333, 1.0, 0.1209], ["N", 0.6667, 0.1667, 0.1209], ["N", 0.8333, 0.5, 0.1209], ["N", 0.0, 0.8333, 0.1209], ["N", 1.0, 0.3333, 0.1209], ["Ga", 0.1667, 0.6667, 0.1615], ["Ga", 0.3333, 1.0, 0.1615], ["Ga", 0.1667, 0.1667, 0.1615], ["Ga", 0.3333, 0.5, 0.1615], ["Ga", 0.5, 0.8333, 0.1615], ["Ga", 0.5, 0.3333, 0.1615], ["Ga", 0.6667, 0.6667, 0.1615], ["Ga", 0.8333, 1.0, 0.1615], ["Ga", 0.6667, 0.1667, 0.1615], ["Ga", 0.8333, 0.5, 0.1615], ["Ga", 0.0, 0.8333, 0.1615], ["Ga", 1.0, 0.3333, 0.1615], ["N", 0.0, 0.5, 0.1747], ["N", 0.1667, 0.8333, 0.1747], ["N", 0.0, 0.0, 0.1747], ["N", 0.1667, 0.3333, 0.1747], ["N", 0.3333, 0.6667, 0.1747], ["N", 0.3333, 0.1667, 0.1747], ["N", 0.5, 0.5, 0.1747], ["N", 0.6667, 0.8333, 0.1747], ["N", 0.5, 0.0, 0.1747], ["N", 0.6667, 0.3333, 0.1747], ["N", 0.8333, 0.6667, 0.1747], ["N", 0.8333, 0.1667, 0.1747], ["Ga", 0.0, 0.5, 0.2153], ["Ga", 0.1667, 0.8333, 0.2153], ["Ga", 0.0, 0.0, 0.2153], ["Ga", 0.1667, 0.3333, 0.2153], ["Ga", 0.3333, 0.6667, 0.2153], ["Ga", 0.3333, 0.1667, 0.2153], ["Ga", 0.5, 0.5, 0.2153], ["Ga", 0.6667, 0.8333, 0.2153], ["Ga", 0.5, 0.0, 0.2153], ["Ga", 0.6667, 0.3333, 0.2153], ["Ga", 0.8333, 0.6667, 0.2153], ["Ga", 0.8333, 0.1667, 0.2153], ["N", 0.1667, 0.6667, 0.2285], ["N", 0.3333, 1.0, 0.2285], ["N", 0.1667, 0.1667, 0.2285], ["N", 0.3333, 0.5, 0.2285], ["N", 0.5, 0.8333, 0.2285], ["N", 0.5, 0.3333, 0.2285], ["N", 0.6667, 0.6667, 0.2285], ["N", 0.8333, 1.0, 0.2285], ["N", 0.6667, 0.1667, 0.2285], ["N", 0.8333, 0.5, 0.2285], ["N", 0.0, 0.8333, 0.2285], ["N", 1.0, 0.3333, 0.2285], ["H", 0.3333, 1.0, 0.2497], ["H", 0.1667, 0.1667, 0.2497], ["H", 0.3333, 0.5, 0.2497], ["H", 0.5, 0.8333, 0.2497], ["H", 0.6667, 0.6667, 0.2497], ["H", 0.6667, 0.1667, 0.2497], ["H", 0.8333, 0.5, 0.2497], ["H", 0.0, 0.8333, 0.2497], ["H", 1.0, 0.3333, 0.2497], ["Si", 0.1409, 0.0669, 0.6884], ["O", 0.0037, 0.4302, 0.792], ["Si", 0.5704, 0.7778, 0.893], ["O", 0.5023, 0.2955, 0.7274], ["O", 0.6389, 0.1471, 0.6693], ["O", 0.2236, 0.2688, 0.8074], ["O", 0.8301, 0.5752, 0.8022], ["O", 0.4812, 0.3156, 0.9117], ["O", 0.8933, 0.8387, 0.8331], ["O", 0.9813, 0.5315, 0.965], ["O", 0.3258, 0.6541, 0.8198], ["O", 0.1773, 0.3372, 0.6183], ["Ge", 0.2582, 0.3335, 0.8402], ["O", 0.4859, 0.4773, 0.9589], ["O", 0.8701, 0.0626, 0.7715], ["Si", 0.8448, 0.2494, 0.9086], ["Si", 0.5296, 0.1588, 0.788], ["Ge", 0.9405, 0.5135, 0.8135], ["O", 0.4895, 0.2835, 0.6675], ["Ge", 0.8669, 0.8538, 0.9474], ["O", 0.3338, 0.6772, 0.619], ["O", 0.99, 0.6579, 0.7567], ["O", 0.1022, 0.2058, 0.9083], ["O", 0.4472, 0.7191, 0.8704], ["O", 0.8571, 0.1502, 0.7052], ["Ge", 0.1234, 0.3381, 0.9308], ["O", 0.5965, 0.2551, 0.618], ["Ge", 0.7295, 0.0362, 0.7937], ["O", 0.2941, 0.2417, 0.8656], ["O", 0.2885, 0.481, 0.925], ["O", 0.5845, 0.3201, 0.7804], ["O", 0.8389, 0.807, 0.7699], ["Si", 0.556, 0.3965, 0.7542], ["Ge", 0.1565, 0.1864, 0.6328], ["O", 0.5493, 0.9847, 0.9639], ["O", 0.45, 0.0562, 0.763], ["Si", 0.7732, 0.9003, 0.7588], ["O", 0.2597, 0.1309, 0.7105], ["O", 0.1461, 0.81, 0.9637], ["O", 0.5969, 0.7268, 0.826], ["Ge", 0.1739, 0.7547, 0.7558], ["O", 0.1625, 0.1966, 0.668], ["O", 0.3369, 0.2062, 0.6203], ["O", 0.8284, 0.679, 0.6172], ["Ge", 0.8398, 0.6496, 0.7691], ["O", 0.5483, 0.6604, 0.9168], ["O", 0.0423, 0.831, 0.8756], ["Si", 0.8452, 0.0011, 0.701], ["O", 0.5904, 0.3621, 0.8584], ["O", 0.0094, 0.0455, 0.8649], ["O", 0.0326, 0.6841, 0.6649], ["Ge", 0.083, 0.4449, 0.7588], ["O", 0.1088, 0.3173, 0.8568], ["Ge", 0.2661, 0.2875, 0.7714], ["O", 0.8565, 0.4058, 0.8426], ["O", 0.2414, 0.8091, 0.7895], ["Si", 0.1572, 0.8309, 0.6531], ["O", 0.141, 0.9521, 0.6676], ["Si", 0.9288, 0.7231, 0.8966], ["Si", 0.244, 0.7423, 0.8186], ["Ge", 0.4923, 0.3151, 0.947], ["O", 0.7521, 0.3151, 0.8977], ["O", 0.3047, 0.8444, 0.6633], ["O", 0.402, 0.0782, 0.8715], ["O", 0.0322, 0.0302, 0.6188], ["Si", 0.0361, 0.9281, 0.851], ["O", 0.4343, 0.4294, 0.7647], ["O", 0.9923, 0.3739, 0.9207], ["Si", 0.0093, 0.6755, 0.952], ["O", 0.2637, 0.1335, 0.7641], ["O", 0.7647, 0.482, 0.6541], ["O", 0.4216, 0.67, 0.9651], ["O", 0.6316, 0.8717, 0.7764], ["Ge", 0.3419, 0.0748, 0.7359], ["O", 0.7688, 0.0175, 0.8285], ["Ge", 0.7497, 0.8599, 0.8402], ["O", 0.1482, 0.3317, 0.7572], ["Si", 0.6689, 0.8121, 0.6528], ["O", 0.8667, 0.6985, 0.963], ["O", 0.211, 0.618, 0.7509], ["O", 0.7737, 0.1353, 0.9345], ["O", 0.9858, 0.4951, 0.6195], ["O", 0.9637, 0.4008, 0.6738], ["O", 0.7853, 0.9413, 0.6704], ["Ge", 0.6535, 0.1382, 0.635], ["O", 0.6774, 0.6721, 0.6604], ["Ge", 0.76, 0.4205, 0.8691], ["O", 0.8059, 0.1727, 0.6194], ["O", 0.7297, 0.336, 0.7074], ["Ge", 0.5592, 0.2243, 0.6958], ["O", 0.1818, 0.9909, 0.8351], ["O", 0.4409, 0.1238, 0.8171], ["O", 0.3457, 0.1822, 0.9626], ["Ge", 0.8734, 0.3139, 0.704], ["O", 0.6485, 0.3465, 0.9618], ["O", 0.4508, 0.0603, 0.7088], ["Si", 0.4426, 0.6529, 0.8394], ["O", 0.0018, 0.9943, 0.963], ["O", 0.6972, 0.5433, 0.7485], ["Ge", 0.4449, 0.2507, 0.8777], ["Ge", 0.9407, 0.5144, 0.6524], ["O", 0.1665, 0.8448, 0.6199], ["O", 0.2121, 0.8894, 0.7341], ["Si", 0.4331, 0.5761, 0.9406], ["Si", 0.0273, 0.1861, 0.8778], ["O", 0.716, 0.8396, 0.8763], ["O", 0.1067, 0.2964, 0.9653], ["O", 0.8746, 0.1689, 0.884], ["O", 0.004, 0.6742, 0.9191], ["O", 0.404, 0.4947, 0.8446], ["Si", 0.3401, 0.018, 0.8403], ["O", 0.7504, 0.8955, 0.7257], ["O", 0.9526, 0.3946, 0.7347], ["O", 0.5588, 0.4658, 0.6235], ["O", 0.3329, 0.8693, 0.84], ["O", 0.6772, 0.8377, 0.62], ["Si", 0.4926, 0.301, 0.6351], ["Si", 0.7166, 0.5835, 0.6397], ["O", 0.5085, 0.9783, 0.6204], ["O", 0.5206, 0.7922, 0.6638], ["O", 0.8668, 0.8112, 0.9136], ["O", 0.8075, 0.5869, 0.8819], ["O", 0.9925, 0.0068, 0.7038], ["Si", 0.6488, 0.9778, 0.9411], ["Ge", 0.4099, 0.8142, 0.6418], ["O", 0.6714, 0.1531, 0.7962], ["O", 0.5755, 0.9007, 0.9128], ["O", 0.7176, 0.8795, 0.9577], ["O", 0.0862, 0.6494, 0.8303]]}, "structure_after_r2scan": {"lattice_angstrom": [[9.567, 5.524, 0.0], [-9.567, 5.524, 0.0], [0.0, 0.0, 48.258]], "sites_fractional": [["Ga", 0.9976, 0.499, 0.5831], ["Ga", 0.1625, 0.8307, 0.5826], ["Ga", 0.0021, 0.002, 0.5817], ["Ga", 0.1668, 0.3356, 0.581], ["Ga", 0.3329, 0.6689, 0.5822], ["Ga", 0.3311, 0.1661, 0.5801], ["Ga", 0.5039, 0.4991, 0.581], ["Ga", 0.6691, 0.8346, 0.5829], ["Ga", 0.499, 0.9953, 0.5808], ["Ga", 0.6638, 0.3269, 0.5799], ["Ga", 0.8345, 0.6685, 0.5803], ["Ga", 0.8331, 0.1662, 0.5819], ["N", 0.1639, 0.6651, 0.5686], ["N", 0.333, 0.9993, 0.5691], ["N", 0.1687, 0.1689, 0.5671], ["N", 0.3379, 0.503, 0.5692], ["N", 0.5017, 0.8322, 0.568], ["N", 0.4994, 0.3323, 0.5677], ["N", 0.6648, 0.6664, 0.5682], ["N", 0.8342, 0.0002, 0.5686], ["N", 0.6642, 0.1626, 0.5674], ["N", 0.829, 0.4966, 0.5685], ["N", 0.0003, 0.835, 0.5678], ["N", 0.9991, 0.3336, 0.5684], ["Ga", 0.1659, 0.6663, 0.5283], ["Ga", 0.3331, 0.9994, 0.5281], ["Ga", 0.1665, 0.1668, 0.5274], ["Ga", 0.3341, 0.5008, 0.5282], ["Ga", 0.5006, 0.8329, 0.5279], ["Ga", 0.4999, 0.3334, 0.5273], ["Ga", 0.6663, 0.6672, 0.5278], ["Ga", 0.8335, 0.0, 0.5283], ["Ga", 0.6666, 0.1657, 0.5274], ["Ga", 0.8334, 0.4997, 0.5279], ["Ga", 0.0006, 0.8342, 0.5278], ["Ga", 0.9996, 0.3335, 0.5282], ["N", 0.0, 0.5, 0.5143], ["N", 0.1667, 0.8333, 0.5143], ["N", 0.0, 0.0, 0.5143], ["N", 0.1667, 0.3333, 0.5143], ["N", 0.3333, 0.6667, 0.5143], ["N", 0.3333, 0.1667, 0.5143], ["N", 0.5, 0.5, 0.5143], ["N", 0.6667, 0.8333, 0.5143], ["N", 0.5, 0.0, 0.5143], ["N", 0.6667, 0.3333, 0.5143], ["N", 0.8333, 0.6667, 0.5143], ["N", 0.8333, 0.1667, 0.5143], ["Ga", 0.0, 0.5, 0.4738], ["Ga", 0.1667, 0.8333, 0.4738], ["Ga", 0.0, 0.0, 0.4738], ["Ga", 0.1667, 0.3333, 0.4738], ["Ga", 0.3333, 0.6667, 0.4738], ["Ga", 0.3333, 0.1667, 0.4738], ["Ga", 0.5, 0.5, 0.4738], ["Ga", 0.6667, 0.8333, 0.4738], ["Ga", 0.5, 0.0, 0.4738], ["Ga", 0.6667, 0.3333, 0.4738], ["Ga", 0.8333, 0.6667, 0.4738], ["Ga", 0.8333, 0.1667, 0.4738], ["N", 0.1667, 0.6667, 0.4605], ["N", 0.3333, 1.0, 0.4605], ["N", 0.1667, 0.1667, 0.4605], ["N", 0.3333, 0.5, 0.4605], ["N", 0.5, 0.8333, 0.4605], ["N", 0.5, 0.3333, 0.4605], ["N", 0.6667, 0.6667, 0.4605], ["N", 0.8333, 1.0, 0.4605], ["N", 0.6667, 0.1667, 0.4605], ["N", 0.8333, 0.5, 0.4605], ["N", 0.0, 0.8333, 0.4605], ["N", 1.0, 0.3333, 0.4605], ["Ga", 0.1667, 0.6667, 0.42], ["Ga", 0.3333, 1.0, 0.42], ["Ga", 0.1667, 0.1667, 0.42], ["Ga", 0.3333, 0.5, 0.42], ["Ga", 0.5, 0.8333, 0.42], ["Ga", 0.5, 0.3333, 0.42], ["Ga", 0.6667, 0.6667, 0.42], ["Ga", 0.8333, 1.0, 0.42], ["Ga", 0.6667, 0.1667, 0.42], ["Ga", 0.8333, 0.5, 0.42], ["Ga", 0.0, 0.8333, 0.42], ["Ga", 1.0, 0.3333, 0.42], ["N", 0.0, 0.5, 0.4067], ["N", 0.1667, 0.8333, 0.4067], ["N", 0.0, 0.0, 0.4067], ["N", 0.1667, 0.3333, 0.4067], ["N", 0.3333, 0.6667, 0.4067], ["N", 0.3333, 0.1667, 0.4067], ["N", 0.5, 0.5, 0.4067], ["N", 0.6667, 0.8333, 0.4067], ["N", 0.5, 0.0, 0.4067], ["N", 0.6667, 0.3333, 0.4067], ["N", 0.8333, 0.6667, 0.4067], ["N", 0.8333, 0.1667, 0.4067], ["Ga", 0.0, 0.5, 0.3661], ["Ga", 0.1667, 0.8333, 0.3661], ["Ga", 0.0, 0.0, 0.3661], ["Ga", 0.1667, 0.3333, 0.3661], ["Ga", 0.3333, 0.6667, 0.3661], ["Ga", 0.3333, 0.1667, 0.3661], ["Ga", 0.5, 0.5, 0.3661], ["Ga", 0.6667, 0.8333, 0.3661], ["Ga", 0.5, 0.0, 0.3661], ["Ga", 0.6667, 0.3333, 0.3661], ["Ga", 0.8333, 0.6667, 0.3661], ["Ga", 0.8333, 0.1667, 0.3661], ["N", 0.1667, 0.6667, 0.3529], ["N", 0.3333, 1.0, 0.3529], ["N", 0.1667, 0.1667, 0.3529], ["N", 0.3333, 0.5, 0.3529], ["N", 0.5, 0.8333, 0.3529], ["N", 0.5, 0.3333, 0.3529], ["N", 0.6667, 0.6667, 0.3529], ["N", 0.8333, 1.0, 0.3529], ["N", 0.6667, 0.1667, 0.3529], ["N", 0.8333, 0.5, 0.3529], ["N", 0.0, 0.8333, 0.3529], ["N", 1.0, 0.3333, 0.3529], ["H", 0.3333, 1.0, 0.3317], ["H", 0.1667, 0.1667, 0.3317], ["H", 0.3333, 0.5, 0.3317], ["H", 0.5, 0.8333, 0.3317], ["H", 0.6667, 0.6667, 0.3317], ["H", 0.6667, 0.1667, 0.3317], ["H", 0.8333, 0.5, 0.3317], ["H", 0.0, 0.8333, 0.3317], ["H", 1.0, 0.3333, 0.3317], ["Ga", 0.001, 0.5045, 0.001], ["Ga", 0.1693, 0.8334, 0.0003], ["Ga", 0.0044, 0.0015, 1.0], ["Ga", 0.1623, 0.329, 1.0], ["Ga", 0.3408, 0.6654, 0.9988], ["Ga", 0.3338, 0.1667, 0.9999], ["Ga", 0.4962, 0.497, 0.9991], ["Ga", 0.6649, 0.837, 0.9982], ["Ga", 0.5031, 0.9982, 0.9989], ["Ga", 0.6654, 0.3372, 0.9987], ["Ga", 0.8361, 0.6683, 0.0019], ["Ga", 0.837, 0.1713, 0.0047], ["N", 0.1749, 0.6673, 0.0131], ["N", 0.3378, 0.0004, 0.0123], ["N", 0.1671, 0.1656, 0.0136], ["N", 0.3306, 0.4945, 0.0129], ["N", 0.5026, 0.8332, 0.0136], ["N", 0.5, 0.3356, 0.0136], ["N", 0.6652, 0.6688, 0.0109], ["N", 0.8335, 0.0011, 0.0126], ["N", 0.6678, 0.17, 0.0123], ["N", 0.8304, 0.5001, 0.014], ["N", 0.0021, 0.8347, 0.0145], ["N", 0.9999, 0.3381, 0.0143], ["Ga", 0.1687, 0.6671, 0.0535], ["Ga", 0.3339, 0.0, 0.0532], ["Ga", 0.1671, 0.1666, 0.0537], ["Ga", 0.3329, 0.4993, 0.0534], ["Ga", 0.5001, 0.833, 0.0536], ["Ga", 0.4999, 0.3338, 0.0536], ["Ga", 0.6658, 0.6668, 0.0531], ["Ga", 0.8333, 0.9989, 0.054], ["Ga", 0.6654, 0.1673, 0.0537], ["Ga", 0.8324, 0.4994, 0.054], ["Ga", 0.0009, 0.8338, 0.0542], ["Ga", 0.0012, 0.3352, 0.0547], ["N", 0.0, 0.5, 0.0671], ["N", 0.1667, 0.8333, 0.0671], ["N", 0.0, 0.0, 0.0671], ["N", 0.1667, 0.3333, 0.0671], ["N", 0.3333, 0.6667, 0.0671], ["N", 0.3333, 0.1667, 0.0671], ["N", 0.5, 0.5, 0.0671], ["N", 0.6667, 0.8333, 0.0671], ["N", 0.5, 0.0, 0.0671], ["N", 0.6667, 0.3333, 0.0671], ["N", 0.8333, 0.6667, 0.0671], ["N", 0.8333, 0.1667, 0.0671], ["Ga", 0.0, 0.5, 0.1076], ["Ga", 0.1667, 0.8333, 0.1076], ["Ga", 0.0, 0.0, 0.1076], ["Ga", 0.1667, 0.3333, 0.1076], ["Ga", 0.3333, 0.6667, 0.1076], ["Ga", 0.3333, 0.1667, 0.1076], ["Ga", 0.5, 0.5, 0.1076], ["Ga", 0.6667, 0.8333, 0.1076], ["Ga", 0.5, 0.0, 0.1076], ["Ga", 0.6667, 0.3333, 0.1076], ["Ga", 0.8333, 0.6667, 0.1076], ["Ga", 0.8333, 0.1667, 0.1076], ["N", 0.1667, 0.6667, 0.1209], ["N", 0.3333, 1.0, 0.1209], ["N", 0.1667, 0.1667, 0.1209], ["N", 0.3333, 0.5, 0.1209], ["N", 0.5, 0.8333, 0.1209], ["N", 0.5, 0.3333, 0.1209], ["N", 0.6667, 0.6667, 0.1209], ["N", 0.8333, 1.0, 0.1209], ["N", 0.6667, 0.1667, 0.1209], ["N", 0.8333, 0.5, 0.1209], ["N", 0.0, 0.8333, 0.1209], ["N", 1.0, 0.3333, 0.1209], ["Ga", 0.1667, 0.6667, 0.1615], ["Ga", 0.3333, 1.0, 0.1615], ["Ga", 0.1667, 0.1667, 0.1615], ["Ga", 0.3333, 0.5, 0.1615], ["Ga", 0.5, 0.8333, 0.1615], ["Ga", 0.5, 0.3333, 0.1615], ["Ga", 0.6667, 0.6667, 0.1615], ["Ga", 0.8333, 1.0, 0.1615], ["Ga", 0.6667, 0.1667, 0.1615], ["Ga", 0.8333, 0.5, 0.1615], ["Ga", 0.0, 0.8333, 0.1615], ["Ga", 1.0, 0.3333, 0.1615], ["N", 0.0, 0.5, 0.1747], ["N", 0.1667, 0.8333, 0.1747], ["N", 0.0, 0.0, 0.1747], ["N", 0.1667, 0.3333, 0.1747], ["N", 0.3333, 0.6667, 0.1747], ["N", 0.3333, 0.1667, 0.1747], ["N", 0.5, 0.5, 0.1747], ["N", 0.6667, 0.8333, 0.1747], ["N", 0.5, 0.0, 0.1747], ["N", 0.6667, 0.3333, 0.1747], ["N", 0.8333, 0.6667, 0.1747], ["N", 0.8333, 0.1667, 0.1747], ["Ga", 0.0, 0.5, 0.2153], ["Ga", 0.1667, 0.8333, 0.2153], ["Ga", 0.0, 0.0, 0.2153], ["Ga", 0.1667, 0.3333, 0.2153], ["Ga", 0.3333, 0.6667, 0.2153], ["Ga", 0.3333, 0.1667, 0.2153], ["Ga", 0.5, 0.5, 0.2153], ["Ga", 0.6667, 0.8333, 0.2153], ["Ga", 0.5, 0.0, 0.2153], ["Ga", 0.6667, 0.3333, 0.2153], ["Ga", 0.8333, 0.6667, 0.2153], ["Ga", 0.8333, 0.1667, 0.2153], ["N", 0.1667, 0.6667, 0.2285], ["N", 0.3333, 1.0, 0.2285], ["N", 0.1667, 0.1667, 0.2285], ["N", 0.3333, 0.5, 0.2285], ["N", 0.5, 0.8333, 0.2285], ["N", 0.5, 0.3333, 0.2285], ["N", 0.6667, 0.6667, 0.2285], ["N", 0.8333, 1.0, 0.2285], ["N", 0.6667, 0.1667, 0.2285], ["N", 0.8333, 0.5, 0.2285], ["N", 0.0, 0.8333, 0.2285], ["N", 1.0, 0.3333, 0.2285], ["H", 0.3333, 1.0, 0.2497], ["H", 0.1667, 0.1667, 0.2497], ["H", 0.3333, 0.5, 0.2497], ["H", 0.5, 0.8333, 0.2497], ["H", 0.6667, 0.6667, 0.2497], ["H", 0.6667, 0.1667, 0.2497], ["H", 0.8333, 0.5, 0.2497], ["H", 0.0, 0.8333, 0.2497], ["H", 1.0, 0.3333, 0.2497], ["Si", 0.1414, 0.0643, 0.6882], ["O", 0.0008, 0.4202, 0.7925], ["Si", 0.5583, 0.7648, 0.8918], ["O", 0.5001, 0.3539, 0.7233], ["O", 0.6407, 0.153, 0.6699], ["O", 0.1902, 0.2384, 0.8073], ["O", 0.849, 0.582, 0.8025], ["O", 0.4698, 0.3084, 0.9113], ["O", 0.888, 0.8299, 0.8337], ["O", 0.9813, 0.5297, 0.9647], ["O", 0.3346, 0.663, 0.8162], ["O", 0.1832, 0.3398, 0.6184], ["Ge", 0.2417, 0.32, 0.8386], ["O", 0.479, 0.4714, 0.9586], ["O", 0.8686, 0.066, 0.772], ["Si", 0.8327, 0.2405, 0.908], ["Si", 0.5193, 0.1478, 0.7872], ["Ge", 0.9469, 0.5085, 0.8147], ["O", 0.4848, 0.2861, 0.6673], ["Ge", 0.8606, 0.8477, 0.9465], ["O", 0.3315, 0.6848, 0.6194], ["O", 0.9685, 0.6495, 0.7499], ["O", 0.0899, 0.1959, 0.9082], ["O", 0.4375, 0.7028, 0.8686], ["O", 0.8353, 0.1391, 0.7042], ["Ge", 0.1099, 0.3267, 0.9308], ["O", 0.5989, 0.2567, 0.6178], ["Ge", 0.7242, 0.0287, 0.7939], ["O", 0.2873, 0.2405, 0.8651], ["O", 0.2757, 0.4699, 0.9258], ["O", 0.5776, 0.3002, 0.7734], ["O", 0.8599, 0.8202, 0.7713], ["Si", 0.5436, 0.4035, 0.7549], ["Ge", 0.1613, 0.1887, 0.6331], ["O", 0.5377, 0.9747, 0.9631], ["O", 0.4189, 0.0225, 0.7674], ["Si", 0.7823, 0.902, 0.7597], ["O", 0.267, 0.108, 0.7085], ["O", 0.143, 0.8082, 0.9634], ["O", 0.5962, 0.7125, 0.8259], ["Ge", 0.1505, 0.7265, 0.7535], ["O", 0.1759, 0.1994, 0.6681], ["O", 0.3392, 0.2056, 0.6199], ["O", 0.8268, 0.6813, 0.6172], ["Ge", 0.8413, 0.6534, 0.7701], ["O", 0.5354, 0.6474, 0.9158], ["O", 0.0438, 0.8316, 0.8756], ["Si", 0.8446, 0.0004, 0.7014], ["O", 0.5851, 0.3662, 0.8587], ["O", 0.0024, 0.0403, 0.8644], ["O", 0.0365, 0.6785, 0.6639], ["Ge", 0.064, 0.4203, 0.7582], ["O", 0.0987, 0.311, 0.8567], ["Ge", 0.2466, 0.2654, 0.7719], ["O", 0.8469, 0.3954, 0.8421], ["O", 0.1925, 0.7713, 0.7886], ["Si", 0.1518, 0.8302, 0.6525], ["O", 0.1193, 0.9422, 0.6666], ["Si", 0.9287, 0.7202, 0.8959], ["Si", 0.2379, 0.7352, 0.8174], ["Ge", 0.4865, 0.3098, 0.9463], ["O", 0.7419, 0.3082, 0.8971], ["O", 0.3057, 0.8593, 0.6627], ["O", 0.3973, 0.0761, 0.8699], ["O", 0.0327, 0.0363, 0.6186], ["Si", 0.0322, 0.9246, 0.8507], ["O", 0.4154, 0.4102, 0.7703], ["O", 0.9792, 0.3634, 0.921], ["Si", 0.0073, 0.673, 0.9515], ["O", 0.2462, 0.1156, 0.7619], ["O", 0.7618, 0.4833, 0.6537], ["O", 0.4145, 0.6645, 0.9643], ["O", 0.6362, 0.8635, 0.7767], ["Ge", 0.3276, 0.0456, 0.7376], ["O", 0.7608, 0.0076, 0.8288], ["Ge", 0.7437, 0.8508, 0.8402], ["O", 0.1362, 0.313, 0.7553], ["Si", 0.6672, 0.8126, 0.6531], ["O", 0.8633, 0.6938, 0.9625], ["O", 0.1888, 0.5921, 0.7485], ["O", 0.7585, 0.1239, 0.9333], ["O", 0.971, 0.4809, 0.6196], ["O", 0.9538, 0.3942, 0.6749], ["O", 0.7906, 0.9342, 0.6708], ["Ge", 0.6588, 0.1402, 0.6363], ["O", 0.6671, 0.6674, 0.6598], ["Ge", 0.7542, 0.4157, 0.8684], ["O", 0.8055, 0.1672, 0.6191], ["O", 0.727, 0.3556, 0.7061], ["Ge", 0.5472, 0.2572, 0.7003], ["O", 0.1757, 0.9879, 0.834], ["O", 0.4373, 0.1382, 0.8165], ["O", 0.3414, 0.1773, 0.9625], ["Ge", 0.8502, 0.3022, 0.7039], ["O", 0.6433, 0.3429, 0.9612], ["O", 0.4836, 0.0989, 0.7171], ["Si", 0.4375, 0.6435, 0.8367], ["O", 0.9945, 0.9886, 0.9623], ["O", 0.6782, 0.5583, 0.7555], ["Ge", 0.4376, 0.2473, 0.8766], ["Ge", 0.9349, 0.5078, 0.653], ["O", 0.161, 0.8446, 0.6194], ["O", 0.2175, 0.8641, 0.731], ["Si", 0.4231, 0.5675, 0.9402], ["Si", 0.0172, 0.1792, 0.8774], ["O", 0.7068, 0.8316, 0.8763], ["O", 0.091, 0.2842, 0.9655], ["O", 0.8641, 0.1608, 0.8836], ["O", 0.003, 0.6719, 0.9188], ["O", 0.3882, 0.4815, 0.839], ["Si", 0.3363, 0.0208, 0.8382], ["O", 0.7592, 0.8926, 0.7266], ["O", 0.9239, 0.3642, 0.7364], ["O", 0.5591, 0.4657, 0.6225], ["O", 0.3342, 0.8754, 0.8352], ["O", 0.6749, 0.8376, 0.6201], ["Si", 0.4953, 0.3015, 0.635], ["Si", 0.7144, 0.5846, 0.6395], ["O", 0.5096, 0.9827, 0.6204], ["O", 0.5228, 0.8024, 0.6639], ["O", 0.8617, 0.8047, 0.913], ["O", 0.8094, 0.5846, 0.8809], ["O", 0.0007, 0.0265, 0.7046], ["Si", 0.6354, 0.9663, 0.9399], ["Ge", 0.4099, 0.8221, 0.6423], ["O", 0.6581, 0.1393, 0.7961], ["O", 0.5596, 0.8852, 0.9122], ["O", 0.7099, 0.8724, 0.9569], ["O", 0.0929, 0.6326, 0.8337]]}, "definitions": "The barrier for holes is the channel's valence edge less the insulator's, and that for electrons is the insulator's conduction edge less the channel's. By our own rule, the glass's valence edge passes over one filled level for every 20 anions, which in oxides usually puts it 0.2 to 0.7 eV under the highest, and with nitrogen can put it further. Its conduction edge passes over up to as many empty levels that are spread over fewer than ten atoms.", "run_times": ["r²SCAN and HSE06 on the channel's crystal (4 atoms): 11 s on 16 vCPUs (Intel Xeon).", "melt, quench and vibrations of the glass with PET-MAD, 6 runs (114 atoms): 1,034 to 2,218 s each on 4 vCPUs (AMD EPYC, Intel Xeon).", "r²SCAN relaxation of the glass in the DFT code, 6 runs (114 atoms): 96 to 491 s each on 16 vCPUs (AMD EPYC).", "levels of the glass in the DFT code, once with HSE06 and twice with dielectric-dependent PBE0, 6 runs (114 atoms): 272 to 315 s each on 16 vCPUs (AMD EPYC).", "melt and quench of the insulator on the channel with PET-MAD, 10 runs (297 atoms): 631 to 1,706 s each on 16 vCPUs (AMD EPYC, Intel Xeon).", "r²SCAN relaxation of the stack in the DFT code, 10 runs (387 atoms): 325 to 728 s each on 16 vCPUs (AMD EPYC, Intel Xeon)."]}